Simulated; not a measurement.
{"formula": "Nb8Ge", "space_group": "Fmmm", "property": "optical response and colour of a metal", "method": {"name": "r²SCAN", "program": "dft", "known_error": "In our tests on 21 metals, its reflectance near 633 nm missed the measured one by 4 percentage points in the median, but by 19 to 28 in copper, TiN and AuAl₂, and in an earlier test by 38 in VN."}, "notes": ["The spectrum is that of independent particles, without local fields or spin–orbit coupling. The free electrons' damping isn't calculated, but taken as 0.1 eV. The transitions between bands are smeared by 0.1 eV, and their lifetimes, which would smooth peaks and dips, are left out.", "A reflectance is a flat surface's at normal incidence, and the colour is that of its mirror reflection in daylight. They and ε are means over polarisations. The film is free-standing and has that mean ε, and the sunlight is AM1.5G. The sphere is far smaller than the wavelength, and a value for a range is a mean over photon energy.", "The lowest plasmon is taken as the first energy at which ε₁ rises through zero with an ε₂ under 2, or under 5 if that zero is sharp. The strongest peak of energy loss can lie far higher. Over 8 eV ε₁ often grazes zero, so the plasmon can be many eV wide, and another zero could have counted. Its energy hasn't been tested against measurement."], "values": {"unscreened_plasma_energy_of_free_electrons_eV": 3.55, "least_unscreened_plasma_energy_over_polarisations_eV": 2.93, "polarisation_of_plasmon_and_onset": "along a", "lowest_plasmon_eV": 21.2, "interband_onset_eV": null, "reflectance_percent": {"450 nm": 53, "550 nm": 58, "633 nm": 64, "650 nm": 65}, "permittivity_at_633_nm": {"ε1": -7.9, "ε2": 24}, "interband_ε2": {"0.5 eV": 159, "0.75 eV": 102, "1 eV": 77, "1.25 eV": 52, "1.5 eV": 39, "2 eV": 24, "3 eV": 17, "5 eV": 15}, "plasmonic_quality_−ε1/ε2_at_633_nm": 0.32, "colour_CIELAB": {"L*": 81, "a*": 2, "b*": 5, "C*": 6}, "sunlight_absorbed_by_an_opaque_piece_percent": 33, "daylight_through_a_10_nm_film_percent": 20, "width_of_hyperbolic_range_eV": 0.0, "absorption_of_a_small_sphere_in_water_um2_per_um3": {"400 to 700 nm": 13, "700 to 1350 nm": 3.0}, "mean_interband_ε2_from_800_to_2500_nm": 81}, "structure": {"cell": {"a": 4.63, "b": 9.849, "c": 13.966}, "sites": [["Nb", "8h", 0, 0.3302, 0], ["Nb", "8i", 0, 0, 0.3376], ["Nb", "16m", 0, 0.1649, 0.1651], ["Ge", "4a", 0, 0, 0]], "relaxed_in": "r²SCAN", "starting_structure": "a calculated one from the Alexandria database"}, "ground_state": {"method": "r²SCAN", "program": "dft", "energy_above_hull_meV_per_atom": 95, "magnetic_order": "none"}, "notes_on_the_results": {"notes": ["The free electrons' plasma energy is 3.55 eV (4.0 along a, 3.7 along b and 2.9 along c). The plasmon is given for light polarised along a, where the crystal conducts best. That polarisation's ε₁ first rises through zero at 3.11 eV, but with an ε₂ of 18 that is too damped to count as a plasmon. The lowest zero that is sharp, or has little loss, is the plasmon at 21.20 eV.", "For light polarised along a, the ε₂ of the transitions between bands is already over 1 at 0.3 eV, the lowest energy that is looked at, so no onset is given. A clear window, in which it stays under 1 just above the plasmon, is looked for only where the plasmon lies under 5 eV.", "At 633 nm, depending on the polarisation, it reflects 64% along a, 62% along b and 66% along c, a contrast of 4 points.", "The absorption of a small sphere of it in water has no strong, clear peak between 0.5 and 5 eV, but rises to 33 μm² per μm³ by 5 eV. The sphere's plasmon needs ε₁ near −3.5 and a small ε₂.", "From 3.54 eV to 3.91 eV, ε₁ is negative for one polarisation and positive for another, and that is the widest of several such stretches. But to count as hyperbolic it has to be larger in size than ε₂ in both, and no such range is 0.05 eV wide. Within that stretch it comes nearest at 3.80 eV, where ε is 0.79 + 19i along a, −0.73 + 19i along b and 0.15 + 20i along c."]}, "run_times": {"this_property": ["r²SCAN single point with independent-particle optics (9 atoms, 375 k-points, 88 empty bands): 18 min on 4 vCPUs (AMD EPYC)."]}}